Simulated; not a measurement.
{"formula": "C40H24N6O8Zn2", "space_group": "P-1", "property": "orbital make-up of the electronic states", "method": {"name": "r²SCAN+rVV10, with Löwdin's projections of the states", "program": "our DFT code", "known_error": "In our tests on 61 crystals, our DFT code and VASP agreed within 0.05 eV on a centre and 1 point on a share nine times in ten, but another choice of orbitals often changes a share by 10 to 60% of itself, and typically moves a centre by 0.1 eV, or by 0.3 for an early metal's d and 0.7 for a metal's p."}, "notes": ["Our DFT code projects the states on free atoms' orbitals, made orthogonal by Löwdin's method, and our own script averages over energy, so counts and shares are approximate.", "A shell's centre is the mean energy of the middle 80% of its filled states, over all its element's atoms, and its marks are the means around their 10% and 90% points. Its count includes its share of the bonds, so a formally empty shell has one too.", "What a shell has below the lowest energy that is counted, as in the 2s bands of N, O and F, is left out, so its count can be short.", "In our tests against measurement (in arXiv:1505.05245 and arXiv:2007.11150), r²SCAN put the d states of Zn and Cd 1.6 to 3.2 eV too high.", "Energies are from the valence-band top, and states are counted down to −12 eV, or −17 for Zn 3d. A shell may have gaps between its marks, so its centre is a mean and needn't be a level. Weight in a distant band can pull a mark far out, and the centre too.", "The shares of the highest filled and the lowest empty state are means over any states that are degenerate with them. Those within 0.3 eV can differ, since a flatter band nearby can outweigh that state.", "The rest of the states lies in shells that aren't named, such as most elements' outer s, or in no orbital, as between the atoms. Most metals' empty p shells aren't projected on, so their neighbours' counts and shares take in part of that weight.", "The remaining notes are on the crystal's structure and ground state.", "The gap in r²SCAN+rVV10 is typically 20 to 30% too narrow, by our tests."], "values": {"filled_shells": {"N 2p": {"electrons_per_atom": 3.6, "centre_eV": -3.6, "lower_mark_eV": -9.2, "upper_mark_eV": -0.3}, "H 1s": {"electrons_per_atom": 0.7, "centre_eV": -5.61, "lower_mark_eV": -9.8, "upper_mark_eV": -2.8}, "Zn 3d": {"electrons_per_atom": 9.9, "centre_eV": -4.56, "lower_mark_eV": -6.1, "upper_mark_eV": -2.9}, "C 2p": {"electrons_per_atom": 2.7, "centre_eV": -4.79, "lower_mark_eV": -9.8, "upper_mark_eV": -0.9}, "O 2p": {"electrons_per_atom": 4.8, "centre_eV": -3.25, "lower_mark_eV": -7.4, "upper_mark_eV": -0.7}}, "shares_within_0.3_eV_of_the_valence_band_top_percent": {"C 2p": 46, "N 2p": 38, "O 2p": 4, "H 1s": 3, "the rest": 8}, "shares_within_0.3_eV_of_the_conduction_band_bottom_percent": {"C 2p": 69, "N 2p": 17, "O 2p": 9, "the rest": 4}, "shares_of_the_highest_filled_state_percent": {"C 2p": 80, "N 2p": 18, "the rest": 1}, "shares_of_the_lowest_empty_state_percent": {"C 2p": 72, "O 2p": 13, "N 2p": 9, "the rest": 6}}, "structure": {"cell": {"a": 7.483, "b": 9.701, "c": 11.237, "alpha": 81.14, "beta": 79.43, "gamma": 76.04}, "sites": [["N", "2i", 0.1377, 0.1122, 0.4696], ["N", "2i", 0.3232, 0.4254, 0.4684], ["N", "2i", 0.3555, 0.8454, 0.8779], ["H", "2i", 0.0588, 0.6578, 0.7496], ["H", "2i", 0.0793, 0.1306, 0.6543], ["H", "2i", 0.1405, 0.635, 0.3639], ["H", "2i", 0.1682, 0.1146, 0.2833], ["H", "2i", 0.1935, 0.5833, 0.1196], ["H", "2i", 0.2509, 0.3252, 0.0908], ["H", "2i", 0.2769, 0.048, 0.7899], ["H", "2i", 0.2658, 0.4735, 0.7645], ["H", "2i", 0.3744, 0.9746, 0.5821], ["H", "2i", 0.3778, 0.867, 0.4229], ["H", "2i", 0.4424, 0.636, 0.9496], ["H", "2i", 0.4351, 0.4532, 0.2507], ["Zn", "2i", 0.2611, 0.9094, 0.0429], ["C", "2i", 0.0336, 0.356, 0.9841], ["C", "2i", 0.031, 0.6985, 0.6581], ["C", "2i", 0.0492, 0.1818, 0.565], ["C", "2i", 0.0711, 0.2007, 0.9701], ["C", "2i", 0.0758, 0.6875, 0.4443], ["C", "2i", 0.096, 0.1724, 0.3602], ["C", "2i", 0.1092, 0.5463, 0.0677], ["C", "2i", 0.1183, 0.6239, 0.559], ["C", "2i", 0.1421, 0.4032, 0.0512], ["C", "2i", 0.254, 0.4854, 0.5712], ["C", "2i", 0.3151, 0.4233, 0.6815], ["C", "2i", 0.3392, 0.9377, 0.7763], ["C", "2i", 0.397, 0.896, 0.6606], ["C", "2i", 0.4328, 0.707, 0.8658], ["C", "2i", 0.4599, 0.7566, 0.2039], ["C", "2i", 0.4474, 0.301, 0.4713], ["C", "2i", 0.4508, 0.2968, 0.6837], ["C", "2i", 0.485, 0.7691, 0.4222], ["C", "2i", 0.4825, 0.7534, 0.6479], ["C", "2i", 0.5007, 0.6585, 0.7538], ["O", "2i", 0.025, 0.8425, 0.0923], ["O", "2i", 0.2018, 0.1201, 0.0212], ["O", "2i", 0.3735, 0.8879, 0.1907], ["O", "2i", 0.4672, 0.6706, 0.1308]], "relaxed_in": "r²SCAN+rVV10", "starting_structure": "a measured one from the Crystallography Open Database"}, "ground_state": {"method": "r²SCAN+rVV10", "program": "our DFT code", "energy_above_hull_meV_per_atom": 209, "magnetic_order": "none"}, "run_times": {"this_property": ["Our DFT code, r²SCAN+rVV10 single point with density of states (80 atoms, 36 k-points, 240-point k-mesh for the density of states): 4.4 min on 16 vCPUs (AMD EPYC)."]}}